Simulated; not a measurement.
{"formula": "Y2Ni4Zn5", "space_group": "Fmmm", "property": "Bader charges", "method": {"name": "r²SCAN, with Bader's analysis of the density", "program": "our DFT code", "known_error": "In our tests on over 100 crystals, our DFT code's and VASP's mean charges of an element differed by 0.01 e in the median, and by about 0.3 e at most, in perchlorates, where our DFT code's match a calculation with all the electrons."}, "notes": ["Sites are numbered by element in the order of the structure's list, and are given only where an element's atoms differ by 0.05 e or more.", "A Bader charge is not an oxidation state: in a salt it's usually smaller, and in an alloy it also counts how the atoms share the space.", "Our own script averages the atoms' charges, and gives any maximum of the density on a bond between two like atoms of a non-metal or metalloid to those atoms.", "Electrons between the atoms, as in an electride, count as an atom's unless the density has a maximum there."], "structure": {"cell": {"a": 5.099, "b": 8.77, "c": 15.434}, "sites": [["Y", "8i", 0, 0, 0.3582], ["Ni", "16m", 0, 0.158, 0.1279], ["Zn", "4a", 0, 0, 0], ["Zn", "8e", 0.25, 0.25, 0], ["Zn", "8f", 0.25, 0.25, 0.25]], "relaxed_in": "r²SCAN", "starting_structure": "a calculated one from the Alexandria database"}, "values": {"mean_charges_e": {"Y": 1.7, "Ni": -0.64, "Zn": -0.17}, "charges_of_unlike_sites_e": {"Zn1": -0.09, "Zn2": -0.1, "Zn3": -0.28}, "mean_basin_volumes_Å3": {"Y": 15.8, "Ni": 16.0, "Zn": 15.4}}, "ground_state": {"method": "r²SCAN", "program": "our DFT code", "energy_above_hull_meV_per_atom": 66, "magnetic_order": "none"}, "run_times": {"this_property": ["Our DFT code, r²SCAN single point with Bader charges (11 atoms, 600 k-points): 13 s on 16 vCPUs (AMD EPYC)."]}}